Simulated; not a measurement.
{"formula": "InAs", "space_group": "P6_3mc", "property": "thermal expansion", "method": {"name": "the quasi-harmonic approximation to first order (Grüneisen's relation), by finite displacements in r²SCAN+rVV10", "program": "The DFT code for the forces and stresses, with our own scripts for the phonons and their sums", "known_error": "In our test of r²SCAN on 31 insulators without moments, mostly simple and all bonded in three dimensions, the mean coefficient near 300 K was typically 9% from the measured one, and nine in ten were within 20%, while the seven whose axes were compared, all uniaxial, were typically 1 × 10⁻⁶/K off along an axis and 4 at worst, which a crystal that expands more may exceed."}, "notes": ["The phonons are frozen waves at 14 special wavevectors, in supercells of up to 24 atoms, with the crystal pulled and pushed by up to 0.8%.", "The modes and the stiffness are kept as at 0 K, so above 300 K a real crystal's coefficient usually rises further than these do.", "The full quasi-harmonic approximation, which lets the crystal soften as it swells and here, as a simplification, takes each frequency as a straight line in the strain, is no surer than the first order.", "The listed modes are at the volume of 0 K, and their Grüneisen parameters are for pressure from all sides. A single mode's is less sure than a group's, above all at a low frequency.", "Left out are defects, melting and other changes of phase, and any anharmonicity beyond the modes' shift with strain.", "A mean coefficient is over the directions, and at one temperature unless a range is named. The bulk moduli are Reuss's bound. Those at 0 and 300 K are the static lattice's at those temperatures' volumes, so they have only the softening that comes from swelling. The modes are grouped by frequency, and their Grüneisen parameters are weighted by heat capacity. Those, the thermal pressures and any compliances are at the volume of 0 K with zero-point motion, and the mean coefficient is the thermal pressure over three times the modulus there.", "Wavevectors q are in the reciprocal axes of the conventional cell."], "caution": "The crystal's structure or ground state is in some doubt; see the notes after the results.", "structure": {"cell": {"a": 4.291, "c": 7.054}, "sites": [["In", "2b", "1/3", "2/3", 0], ["As", "2b", "1/3", "2/3", 0.3743]], "relaxed_in": "r²SCAN+rVV10", "starting_structure": "a calculated one from the Open Quantum Materials Database"}, "values": {"mean_linear_expansion_at_300_K_1e-6_per_K": 5.0, "expansion_by_axis_at_300_K_1e-6_per_K": {"a": 4.8, "b": 4.8, "c": 5.2}, "thermal_pressure_by_axis_at_300_K_MPa_per_K": {"a": 0.86, "b": 0.86, "c": 0.92}, "compliances_at_0_K_per_TPa": {"S11 + S12": 7.91, "S13": -2.17, "S33": 9.79}, "mean_linear_expansion_by_temperature_1e-6_per_K": {"100 K": 2.1, "200 K": 4.4, "300 K": 5.0, "400 K": 5.2, "500 K": 5.3, "700 K": 5.4, "1000 K": 5.5, "1300 K": 5.5}, "mean_linear_expansion_from_300_to_1000_K_1e-6_per_K": 5.3, "fully_quasi_harmonic_expansion_at_300_K_1e-6_per_K": 5.1, "mean_gruneisen_parameter_at_300_K": 0.63, "mean_frequency_by_third_of_the_modes_cm-1": {"lowest": 55, "middle": 165, "highest": 218}, "gruneisen_parameter_by_third_of_the_modes": {"lowest": -0.7, "middle": 1.2, "highest": 1.5}, "part_of_mean_expansion_by_third_of_the_modes_1e-6_per_K": {"lowest": -2.0, "middle": 3.2, "highest": 3.7}, "thermal_pressure_at_300_K_MPa_per_K": 0.88, "zero_point_swelling_percent_of_volume": 0.3, "volume_at_300_K_Å3_per_atom": 28.27, "density_at_300_K_g_per_cm3": 5.57, "static_bulk_modulus_GPa": 60, "bulk_modulus_at_0_K_GPa": 59, "bulk_modulus_at_300_K_GPa": 58, "heat_capacity_at_constant_pressure_at_300_K_J_per_K_mol_atoms": 23.8, "specific_heat_at_300_K_J_per_g_K": 0.251, "calculated_wavevectors": [{"at": "q = (0, 0, 1/6)", "percent_of_zone": 1.9, "modes_as_cm-1_and_gruneisen_parameter": [[15, -0.4], [15, -0.4], [36, 1.3], [41, -2.0], [41, -2.0], [144, 0.9], [210, 1.51], [210, 1.51], [211, 1.46], [214, 1.31], [214, 1.31], [231, 1.44]]}, {"at": "A", "percent_of_zone": 0.9, "modes_as_cm-1_and_gruneisen_parameter": [[36, -1.0], [36, -1.0], [36, -1.0], [36, -1.0], [100, 1.2], [100, 1.2], [211, 1.42], [211, 1.42], [211, 1.42], [211, 1.42], [226, 1.29], [226, 1.29]]}, {"at": "q = (1/6, 0, 1/6)", "percent_of_zone": 11.1, "modes_as_cm-1_and_gruneisen_parameter": [[32, -0.6], [35, -0.2], [48, -1.4], [63, 0.1], [69, 0.9], [135, 1.0], [200, 1.48], [210, 1.53], [212, 1.43], [213, 1.37], [222, 1.46], [232, 1.22]]}, {"at": "q = (1/6, 0, 1/2)", "percent_of_zone": 5.6, "modes_as_cm-1_and_gruneisen_parameter": [[45, -0.8], [45, -0.8], [57, 0.0], [57, 0.0], [102, 1.2], [102, 1.2], [210, 1.47], [210, 1.47], [211, 1.46], [211, 1.46], [226, 1.27], [226, 1.27]]}, {"at": "q = (1/3, 0, 1/6)", "percent_of_zone": 11.1, "modes_as_cm-1_and_gruneisen_parameter": [[42, -1.5], [49, -0.7], [52, -1.8], [73, -0.2], [116, 1.0], [146, 1.2], [192, 1.43], [211, 1.5], [211, 1.59], [213, 1.47], [221, 1.32], [226, 1.48]]}, {"at": "q = (1/3, 0, 1/2)", "percent_of_zone": 5.6, "modes_as_cm-1_and_gruneisen_parameter": [[50, -1.3], [50, -1.3], [56, -0.7], [56, -0.7], [135, 1.1], [135, 1.1], [207, 1.43], [207, 1.43], [211, 1.54], [211, 1.54], [221, 1.4], [221, 1.4]]}, {"at": "q = (1/2, 0, 1/6)", "percent_of_zone": 5.6, "modes_as_cm-1_and_gruneisen_parameter": [[43, -2.0], [51, -2.3], [60, -0.4], [67, -0.6], [140, 0.8], [152, 1.2], [194, 1.29], [203, 1.52], [213, 1.62], [214, 1.5], [219, 1.47], [223, 1.58]]}, {"at": "L", "percent_of_zone": 2.8, "modes_as_cm-1_and_gruneisen_parameter": [[50, -1.7], [50, -1.7], [51, -1.5], [51, -1.5], [155, 0.9], [155, 0.9], [203, 1.43], [203, 1.43], [212, 1.57], [212, 1.57], [217, 1.54], [217, 1.54]]}, {"at": "q = (1/6, 1/6, 1/6)", "percent_of_zone": 11.1, "modes_as_cm-1_and_gruneisen_parameter": [[44, -0.7], [52, -0.2], [60, -0.7], [73, -0.2], [98, 1.1], [138, 1.2], [192, 1.43], [208, 1.55], [213, 1.5], [215, 1.46], [225, 1.49], [226, 1.26]]}, {"at": "q = (1/6, 1/6, 1/2)", "percent_of_zone": 5.6, "modes_as_cm-1_and_gruneisen_parameter": [[55, -0.5], [55, -0.5], [60, -0.4], [60, -0.4], [121, 1.1], [121, 1.1], [205, 1.46], [205, 1.46], [213, 1.53], [213, 1.53], [223, 1.34], [223, 1.34]]}, {"at": "q = (1/3, 1/6, 1/6)", "percent_of_zone": 22.2, "modes_as_cm-1_and_gruneisen_parameter": [[56, -0.6], [61, -0.5], [65, -0.8], [70, -0.4], [128, 1.0], [148, 1.2], [186, 1.4], [201, 1.46], [215, 1.52], [218, 1.56], [222, 1.48], [224, 1.53]]}, {"at": "q = (1/3, 1/6, 1/2)", "percent_of_zone": 11.1, "modes_as_cm-1_and_gruneisen_parameter": [[49, -1.6], [49, -1.6], [66, -0.5], [66, -0.5], [146, 1.0], [146, 1.0], [198, 1.44], [198, 1.44], [213, 1.58], [213, 1.58], [221, 1.5], [221, 1.5]]}, {"at": "q = (1/3, 1/3, 1/6)", "percent_of_zone": 3.7, "modes_as_cm-1_and_gruneisen_parameter": [[64, -0.5], [64, -0.5], [73, -0.4], [73, -0.2], [139, 1.2], [139, 1.2], [188, 1.41], [188, 1.41], [217, 1.58], [217, 1.58], [224, 1.48], [225, 1.58]]}, {"at": "H", "percent_of_zone": 1.9, "modes_as_cm-1_and_gruneisen_parameter": [[47, -2.0], [47, -2.0], [75, -0.2], [75, -0.2], [152, 1.0], [152, 1.0], [191, 1.46], [191, 1.46], [212, 1.61], [212, 1.61], [224, 1.53], [224, 1.53]]}]}, "measured": ["Measured on InAs (F-43m): Grüneisen parameter 0.57 (high-temperature value, thermal expansion).", "Measured on InAs (zincblende, F-43m): bulk modulus 57.9 GPa.", "Measured on InAs (F-43m): bulk modulus 61 GPa.", "Measured on InAs (F-43m): bulk modulus 57.9 GPa (from measured elastic constants).", "Measured on InAs (F-43m): density 5.67 g/cm³.", "Measured on InAs (sphalerite, F-43m): density 5.668 g/cm³ (300 K, X-ray density).", "Measured on InAs (F-43m): density 5.672 g/cm³ (single crystal, 293 K).", "Measured on InAs (sphalerite, F-43m): heat capacity 47.8 J/(mol K) (298.2 K).", "Measured on InAs (zincblende, F-43m): heat capacity 47.4 J/(mol K).", "Measured on InAs (F-43m): heat capacity 47.8 J/(mol K), or 23.9 J/(K·mol of atoms) (300 K).", "Measured on InAs (zincblende, F-43m): linear thermal expansion coefficient 5.19 10⁻⁶/K.", "Measured on InAs (zincblende, F-43m): linear thermal expansion coefficient 5.3 10⁻⁶/K.", "Measured on InAs (F-43m): linear thermal expansion coefficient 4.52 10⁻⁶/K (298 K).", "Measured on InAs (zincblende, F-43m): linear thermal expansion coefficient 4.5 10⁻⁶/K (300 K).", "Measured on InAs (zincblende, F-43m): linear thermal expansion coefficient 4.52 10⁻⁶/K (300 K).", "Measured on InAs (F-43m): linear thermal expansion coefficient 5.3 10⁻⁶/K (298 K).", "Measured on InAs (F-43m): linear thermal expansion coefficient 4.7 10⁻⁶/K (300 K).", "Measured on InAs (F-43m): volume 27.79 Å³/atom (diffraction)."], "ground_state": {"method": "r²SCAN+rVV10", "program": "dft", "energy_above_hull_meV_per_atom": 7, "magnetic_order": "none"}, "notes_on_the_results": {"notes": ["As a check, a set that samples the zone more coarsely (4 special wavevectors, in supercells of up to 16 atoms) gives a mean coefficient of 4.8 × 10⁻⁶/K and a mean Grüneisen parameter of 0.61, both at 300 K. Along an axis the two sets' coefficients differ by up to 0.2 × 10⁻⁶/K. Both sets were chosen by the learned potentials PET-OMAD and PET-MAD, which give 6.0 and 3.9 × 10⁻⁶/K for the mean coefficient at 300 K, on structures that the potentials relaxed and DFT didn't.", "In the coarser set of wavevectors, the Grüneisen parameters of the groups of modes differ by up to 0.09, and their mean frequencies by up to 1%.", "Modes with a negative Grüneisen parameter, which stiffen as the crystal swells, take 2.1 × 10⁻⁶/K from the mean coefficient, which is 29% of what the rest adds. In the coarser set that share is 32%. They lie at 52 cm⁻¹ on average, with 68% of their kinetic energy on In.", "In DFT the crystal has no imaginary mode at the wavevectors that were calculated for these numbers, near the volume that zero-point motion gives it. The electrons are smeared by 0.25 eV, which can hide an instability that comes from states near the Fermi level. The crystal is stable throughout the zone in the learned potentials PET-OMAD, PET-MAD and PET-OMat, on structures that the potentials relaxed and DFT didn't.", "A separate calculation of its harmonic spectrum, by frozen waves, found no imaginary mode at its own wavevectors.", "The remaining notes are on the crystal's structure and ground state.", "The crystal lies 7 meV per atom above another structure of this formula, a measured one (COD 1537448) in space group F-43m.", "In r²SCAN+rVV10, a gap as narrow as this crystal's is often half the real one, or less."]}, "run_times": {"this_property": ["The learned potential PET-OMAD, relaxation, and quasi-harmonic phonons in supercells (4-atom unit cell): 66 s on 4 vCPUs (Intel Xeon).", "The learned potential PET-MAD, relaxation, and quasi-harmonic phonons in supercells (4-atom unit cell): 1.7 min on 4 vCPUs (Intel Xeon).", "The learned potential PET-OMat, relaxation, and quasi-harmonic phonons in supercells (4-atom unit cell): 75 s on 4 vCPUs (AMD EPYC).", "r²SCAN+rVV10 single point, 12 runs (4 atoms, 1,568 k-points): 23 to 33 s each on 4 vCPUs (AMD EPYC), summing to 5.4 min.", "r²SCAN+rVV10 single point, 344 runs: from 7 s (8 atoms, 128 k-points) to 55 s (24 atoms, 56 k-points) on 16 vCPUs (AMD EPYC), summing to 2.7 h.", "Together these used 44 vCPU-hours."]}}